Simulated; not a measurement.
{"formula": "CrCo6Al5", "space_group": "Cmmm", "property": "plasma frequency and Fermi velocity", "method": {"name": "r²SCAN", "program": "The DFT code and BoltzTraP2 26.3.1", "known_error": "In our tests on 28 metals, its plasma frequencies missed the measured ones by 13% in the median and were mostly too high, most of all in the magnets Fe and FeSn, at 1.7 and 2.6 times the measured."}, "notes": ["BoltzTraP2 interpolated the bands from 147 irreducible k-points. The sums over the Fermi surface are at 300 K, without spin–orbit coupling. The plasma frequency is Drude's, unscreened. All electrons are taken to have one mean free path λ, which isn't calculated. Correlations that make electrons heavier are left out.", "These are the figures of the magnetic order that is given, and can change much with that order.", "The remaining notes are on the crystal's structure and ground state.", "r²SCAN puts the magnetic metals Cr, Fe and Co too low in energy beside many of their compounds, so one that has been made can seem unstable, most of all where that element is among its competing phases.", "r²SCAN can give a metal moments that are too large, or that the real one lacks, and can choose the wrong order."], "values": {"plasma_frequency_eV": 2.79, "rms_fermi_velocity_1e5_m_per_s": 2.55, "resistivity_times_mean_free_path_1e-16_ohm_m2": 18.5, "lowest_plasma_frequency_eV": 2.07, "highest_plasma_frequency_eV": 3.37, "resistivity_times_mean_free_path_along_best_axis_1e-16_ohm_m2": 13.5, "resistivity_times_mean_free_path_along_worst_axis_1e-16_ohm_m2": 29.8}, "structure": {"cell": {"a": 4.045, "b": 12.133, "c": 5.581}, "sites": [["Cr", "2a", 0, 0, 0], ["Co", "4l", 0, 0.5, 0.2494], ["Co", "8n", 0, 0.1666, 0.2502], ["Al", "2d", 0, 0, 0.5], ["Al", "4i", 0, 0.3347, 0], ["Al", "4j", 0, 0.3336, 0.5]], "relaxed_in": "r²SCAN", "starting_structure": "a calculated one from the Alexandria database"}, "ground_state": {"method": "r²SCAN", "program": "dft", "energy_above_hull_meV_per_atom": 47, "magnetic_order": "antiferromagnetic"}, "notes_on_the_results": {"notes": ["The plasma frequency is 3.37 eV along a, 2.77 along b and 2.07 along c, with a root mean square of 2.79. On their own k-mesh, these sums have 0.52 states per eV and atom at the Fermi level.", "The resistivity times λ is 13.5 × 10⁻¹⁶ Ω m² along a, 18.4 along b and 29.8 along c, with a harmonic mean of 18.5."]}, "run_times": {"this_property": ["r²SCAN single point with band energies, 4 runs (24 atoms, 384 k-points, spin-polarised): from 43 s (bands at 66 k-points) to 72 s (bands at 160 k-points) on 16 vCPUs (AMD EPYC), summing to 4.0 min.", "BoltzTraP2, band interpolation and Boltzmann transport, 2 runs (24 atoms, 22 bands): 4 s (66 irreducible k-points) and 4 s (147 irreducible k-points) on 4 vCPUs (AMD EPYC).", "Together these used 64 vCPU-minutes."]}}